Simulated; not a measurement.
{"formula": "La2SiAs", "space_group": "Cmcm", "property": "optical response and colour of a metal", "method": {"name": "r²SCAN+rVV10", "program": "dft", "known_error": "In our tests on 21 metals, its reflectance near 633 nm missed the measured one by 4 percentage points in the median, but by 19 to 28 in copper, TiN and AuAl₂, and in an earlier test by 38 in VN."}, "notes": ["The spectrum is that of independent particles, without local fields or spin–orbit coupling. The free electrons' damping isn't calculated, but taken as 0.1 eV. The transitions between bands are smeared by 0.1 eV, and their lifetimes, which would smooth peaks and dips, are left out.", "A reflectance is a flat surface's at normal incidence, and the colour is that of its mirror reflection in daylight. They and ε are means over polarisations. The film is free-standing and has that mean ε, and the sunlight is AM1.5G. The sphere is far smaller than the wavelength, and a value for a range is a mean over photon energy. The dip is the lowest clear local minimum from 390 to 750 nm, and its place is only rough.", "r²SCAN+rVV10 misplaces the f levels of La, so the transitions from or to them are unreliable.", "The lowest plasmon is taken as the first energy at which ε₁ rises through zero with an ε₂ under 2, or under 5 if that zero is sharp. The strongest peak of energy loss can lie far higher. Over 8 eV ε₁ often grazes zero, so the plasmon can be many eV wide, and another zero could have counted. Its energy hasn't been tested against measurement."], "structure": {"cell": {"a": 4.48, "b": 24.24, "c": 4.138}, "sites": [["La", "4c", 0, 0.0656, 0.25], ["La", "4c", 0, 0.3125, 0.25], ["Si", "4c", 0, 0.4684, 0.25], ["As", "4c", 0, 0.1877, 0.25]], "relaxed_in": "r²SCAN+rVV10", "starting_structure": "a calculated one from the Alexandria database"}, "values": {"unscreened_plasma_energy_of_free_electrons_eV": 2.34, "least_unscreened_plasma_energy_over_polarisations_eV": 1.66, "polarisation_of_plasmon_and_onset": "along c", "lowest_plasmon_eV": 12.63, "interband_onset_eV": null, "reflectance_percent": {"450 nm": 37, "550 nm": 36, "633 nm": 37, "650 nm": 37}, "permittivity_at_633_nm": {"ε1": 7.5, "ε2": 10}, "dip_in_reflectance": {"wavelength_nm": 490, "reflectance_percent": 36}, "interband_ε2": {"0.5 eV": 15, "0.75 eV": 13, "1 eV": 14, "1.25 eV": 16, "1.5 eV": 11, "2 eV": 10, "3 eV": 12, "5 eV": 6.9}, "colour_CIELAB": {"L*": 67, "a*": 1, "b*": -1, "C*": 1}, "sunlight_absorbed_by_an_opaque_piece_percent": 60, "daylight_through_a_10_nm_film_percent": 39, "width_of_hyperbolic_range_eV": 0.0, "absorption_of_a_small_sphere_in_water_um2_per_um3": {"400 to 700 nm": 12, "700 to 1350 nm": 6.6}, "mean_interband_ε2_from_800_to_2500_nm": 14}, "ground_state": {"method": "r²SCAN+rVV10", "program": "dft", "energy_above_hull_meV_per_atom": 37, "magnetic_order": "none"}, "notes_on_the_results": {"notes": ["The free electrons' plasma energy is 2.34 eV (2.2 along a, 1.7 along b and 3.0 along c). The plasmon is given for light polarised along c, where the crystal conducts best. That polarisation's ε₁ first rises through zero at 0.67 eV, but with an ε₂ of 19 that is too damped to count as a plasmon. The lowest zero that is sharp, or has little loss, is the plasmon at 12.63 eV.", "Up to 8 eV, the mean ε₂ of the transitions between bands has local peaks of 17 at 1.2 eV and 13 at 3.5 eV. For light polarised along c, the ε₂ of the transitions between bands is already over 1 at 0.3 eV, the lowest energy that is looked at, so no onset is given. A clear window, in which it stays under 1 just above the plasmon, is looked for only where the plasmon lies under 5 eV.", "At 633 nm, depending on the polarisation, it reflects 34% along a, 37% along b and 39% along c, a contrast of 5 points.", "The absorption of a small sphere of it in water has no strong, clear peak between 0.5 and 5 eV, but rises to 63 μm² per μm³ by 5 eV. The sphere's plasmon needs ε₁ near −3.5 and a small ε₂.", "From 4.06 eV to 5.27 eV, ε₁ is negative for one polarisation and positive for another, and that is the widest of several such stretches. But to count as hyperbolic it has to be larger in size than ε₂ in both, and no such range is 0.05 eV wide. Within that stretch it comes nearest at 5.04 eV, where ε is 0.96 + 7.1i along a, 0.01 + 6.7i along b and −0.93 + 6.7i along c."]}, "run_times": {"this_property": ["r²SCAN+rVV10 single point with independent-particle optics (8 atoms, 288 k-points, 144-point k-mesh for the optics, 152 bands, k·p interpolation between the k-points): 2.1 min on 4 vCPUs (AMD EPYC)."]}}